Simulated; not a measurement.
{"formula": "CsInHfF6", "space_group": "P312", "property": "band gap", "method": {"name": "HSE06, without phonons or spin–orbit coupling, but for the values that name the coupling", "program": "dft"}, "notes": ["The change that spin–orbit coupling makes to the gap is from HSE06 made self-consistent with it."], "values": {"band_gap_eV": 4.87, "gap_type": "indirect", "valence_top_at": "H", "conduction_bottom_at": "A", "least_direct_gap_eV": 5.08, "least_direct_gap_at": "A", "band_gap_with_spin_orbit_eV": 4.85, "least_direct_gap_with_spin_orbit_eV": 5.06}, "structure": {"cell": {"a": 6.578, "c": 5.638}, "sites": [["Cs", "1a", 0, 0, 0], ["In", "1d", "1/3", "2/3", 0.5], ["Hf", "1f", "2/3", "1/3", 0.5], ["F", "6l", 0.4164, 0.0775, 0.6992]], "relaxed_in": "r²SCAN", "starting_structure": "a calculated one from the Alexandria database"}, "ground_state": {"method": "r²SCAN", "program": "dft", "energy_above_hull_meV_per_atom": 82, "band_gap_eV": 4.17, "band_gap_with_spin_orbit_eV": 4.14, "magnetic_order": "none"}, "notes_on_the_results": {"on_the_method": {"known_error": "In our tests on ten ionic halides to which it gave 4 to 6 eV, HSE06 was 1.1 to 2.6 eV narrower than the measured band gap."}}, "run_times": {"this_property": ["HSE06 single point with band energies, 2 runs (9 atoms): 15 s (3×3×3 k-mesh, bands at 2 k-points) and 32 s (36 k-points, bands at 3 k-points) on 16 vCPUs (Intel Xeon).", "HSE06+SOC single point with band energies (9 atoms, 3×3×3 k-mesh, bands at 2 k-points): 3.4 min on 16 vCPUs (Intel Xeon).", "Together these used 67 vCPU-minutes."]}}